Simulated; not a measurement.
{"formula": "Rh4AgIn5", "space_group": "P4/mmm", "property": "electric field gradients and quadrupole couplings", "method": {"name": "r²SCAN", "program": "dft", "known_error": "In our tests on 74 crystals, 83 quadrupole couplings of various elements lay typically 10% from the measured ones, and within 25% four times in five, though small ones can be far off."}, "notes": ["The gradients are for atoms at rest. Vzz is the tensor's principal value of largest size. A coupling is the size of eQVzz/h, for the isotope's tabulated quadrupole moment Q (Stone, IAEA, INDC(NDS)-0833, 2021). A site's number counts its element's sites in the structure's order.", "Spin–orbit coupling is left out, which can move the gradients at and beside In. In our tests it moved some heavy elements' by next to nothing, and Bi's in Bi₂Se₃ by over half."], "caution": "Some of these results are doubtful; see the notes after them.", "values": {"sites": {"Rh1": {"Vzz_1e21_V_per_m2": 1.55, "asymmetry": 0.0}, "Rh2": {"Vzz_1e21_V_per_m2": 1.29, "asymmetry": 0.0}, "Ag": {"Vzz_1e21_V_per_m2": 2.99, "asymmetry": 0.0}, "In1": {"Vzz_1e21_V_per_m2": -1.32, "asymmetry": 0.0, "Vzz_axis": "along c", "isotope": "115In", "quadrupole_coupling_size_MHz": 24.6, "highest_NQR_line_MHz": 4.1}, "In2": {"Vzz_1e21_V_per_m2": 0.63, "asymmetry": 0.0, "Vzz_axis": "along c", "isotope": "115In", "quadrupole_coupling_size_MHz": 11.7, "highest_NQR_line_MHz": 1.95}, "In3": {"Vzz_1e21_V_per_m2": -1.34, "asymmetry": 0.0, "Vzz_axis": "along c", "isotope": "115In", "quadrupole_coupling_size_MHz": 25.1, "highest_NQR_line_MHz": 4.18}}}, "structure": {"cell": {"a": 3.15, "c": 17.272}, "sites": [["Rh", "2g", 0, 0, 0.2111], ["Rh", "2g", 0, 0, 0.4044], ["Ag", "1a", 0, 0, 0], ["In", "1d", 0.5, 0.5, 0.5], ["In", "2h", 0.5, 0.5, 0.1156], ["In", "2h", 0.5, 0.5, 0.3079]], "relaxed_in": "r²SCAN", "starting_structure": "a calculated one from the Alexandria database"}, "ground_state": {"method": "r²SCAN", "program": "dft", "energy_above_hull_meV_per_atom": 58, "magnetic_order": "none"}, "notes_on_the_results": {"notes": ["By Löwdin's projections, In1's p orbital along the axis of Vzz holds 0.71 electrons, and the two across it 0.69 each on average; In2's p orbital along the axis of Vzz holds 0.79 electrons, and the two across it 0.73 each on average; In3's p orbital along the axis of Vzz holds 0.71 electrons, and the two across it 0.69 each on average. These counts move charge from anions to cations, so they compare only between sites with like neighbours, and to about 0.03 electron. In our tests an imbalance of under 0.2 electron followed the gradient poorly.", "At Rh1, Rh2 and Ag, a coarser mesh of k-points may change the gradient by up to a quarter, or by 0.04 × 10²¹ V/m² where it is small."]}, "run_times": {"this_property": ["r²SCAN single point with electric field gradients, 2 runs (10 atoms): 11 s (1,176 k-points) and 16 s (2,352 k-points) on 16 vCPUs (AMD EPYC).", "r²SCAN single point (10 atoms, 484 k-points): 21 s on 4 vCPUs (AMD EPYC).", "Together these used 8.6 vCPU-minutes."]}}